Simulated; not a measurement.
{"formula": "SrPtIn", "space_group": "Pnma", "property": "surface energy and work function", "of": {"face": "(1 0 0)", "termination": "Sr, with In at 0.88 Å beneath it as cut"}, "method": {"name": "r²SCAN on a slab", "program": "dft", "known_error": "In our r²SCAN tests, work functions were 0.2 eV too low on average and up to 0.7 (37 faces of 16 crystals), and five elements' mean surface energies within 21% of measurement; compounds' are untested."}, "notes": ["The surface stress is rough: in our test on one face of a metal, it went from 0.8 to 1.9 N/m with the mesh and the thickness.", "The slab is bare and stoichiometric. A learned potential (PET-OMat) chose its cut and starting positions, from which r²SCAN relaxed it. A reconstruction may have been missed, and no other thickness was tried.", "The values leave out spin–orbit coupling."], "values": {"surface_energy_J_per_m2": 0.88, "work_function_eV": 2.45, "tensile_surface_stress_averaged_over_directions_N_per_m": 1.4, "outer_atoms_move_out_from_slab_middle_A": {"Sr": -0.11}}, "structure": {"cell": {"a": 7.623, "b": 4.53, "c": 8.514}, "sites": [["Sr", "4c", 0.0304, 0.25, 0.1786], ["Pt", "4c", 0.2784, 0.25, 0.8795], ["In", "4c", 0.1463, 0.25, 0.5654]], "relaxed_in": "r²SCAN", "starting_structure": "a calculated one from the Materials Project", "slab": {"atoms": 24, "thickness_A": 15.2, "surface_cell": {"a": 4.53, "b": 8.51, "gamma": 90.0}}}, "ground_state": {"method": "r²SCAN", "program": "dft", "energy_above_hull_meV_per_atom": 0, "magnetic_order": "none"}, "notes_on_the_results": {"notes": ["The cut breaks 15.6 Sr–In (3.42 to 3.59 Å), 10.4 Sr–Pt (3.30 Å), 5.2 In–In (3.37 Å), 5.2 Pt–In (2.84 Å) and 5.2 Sr–Sr (3.82 Å) bonds per nm², for the two new faces together."]}, "run_times": {"this_property": ["The learned potential PET-OMat, first guess at the structure, which DFT may not use (12 atoms): 9 s on 4 vCPUs (Intel Xeon).", "The learned potential PET-OMat, screening and relaxations of candidate slabs, 3 runs (at most 112 atoms): from 35 s (1 face) to 3.3 min (13 faces) on 16 vCPUs, summing to 4.6 min.", "r²SCAN relaxation in a fixed cell, 4 runs (24 atoms, cell with vacuum, 4 steps): from 35 s to 69 s (both of those: 40 k-points) on 16 vCPUs (AMD EPYC), summing to 3.0 min.", "r²SCAN single point, 7 runs: from 18 s (12 atoms, 756 k-points) to 84 s (24 atoms, 96 k-points, cell with vacuum) on 16 vCPUs (AMD EPYC), summing to 4.4 min.", "Together these used 3.2 vCPU-hours.", "These runs were for 4 cuts of its faces together."]}}